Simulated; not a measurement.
{"formula": "Ti3CoZn2", "space_group": "P4/mmm", "property": "relaxed structure and formation energy", "method": {"name": "r²SCAN", "program": "dft", "known_error": "On magnetic metals in our tests, it missed measured formation enthalpies by 0.08 eV per atom and volumes by 2% on average. Its competing phases and elements may have used any of our builds. Put on one zero, their energies agreed within 0.13 meV per atom in nine of ten, but about one magnetic run in fifty ended in another state."}, "notes": ["A learned potential took the relaxation's first steps, and DFT finished it. No distortion of lower symmetry was looked for, except any that an order of spins or orbitals brings, so the crystal may be unstable against one.", "The hull is built from a list of measured and predicted phases of these elements, in the same method. Most of those were relaxed by a learned potential and then loosely by DFT, which in a few left the potential's cell as it was.", "In our tests the cohesive energies of 22 transition metals missed by 0.4 eV per atom on average, and a compound carries its elements' errors in proportion.", "The states at the Fermi level are averaged over about 0.1 eV.", "A label such as Ti1 counts that element's sites, in the structure's order.", "The formation energy is relative to ω-Ti (lower in r²SCAN than its usual form), ferromagnetic fcc Co (lower in r²SCAN than its usual form) and hcp Zn.", "Our list of phases has no other structure of this formula, so none was compared.", "r²SCAN puts the magnetic metals Cr, Fe and Co too low in energy beside many of their compounds, so one that has been made can seem unstable, most of all where that element is among its competing phases. In our tests, the formation energies of CoSb, Co₂P, Zr₂Co, HfCo₂, FeGe, FeSi and Cr₃Si lay about 0.1 to 0.2 eV per atom above measured ones, but those of Pt's alloys with Cr or Fe (CrPt₃, FePt, FePt₃ and Fe₃Pt) lay about as far below.", "r²SCAN can give a metal moments that are too large, or that the real one lacks, and can choose the wrong order."], "values": {"formation_energy_eV_per_atom": -0.282, "energy_above_hull_meV_per_atom": 30, "cohesive_energy_eV_per_atom": 3.9, "band_gap_eV": 0.0, "states_at_fermi_level_per_eV_per_atom": 0.5, "unenhanced_sommerfeld_coefficient_mJ_per_K2_per_mol_of_atoms": 1.17, "density_g_per_cm3": 6.25, "volume_Å3_per_atom": 14.75, "magnetic_order": "ferrimagnetic", "kind_of_order_is_decided_in_this_method": true, "net_moment_μB_per_formula_unit": 1.45, "dimensions_of_bonding": 3, "is_polar": false, "nearest_neighbours_Å": {"Ti–Co": 2.59, "Ti–Zn": 2.71}, "neighbours": {"Ti1": "8 Zn at 2.73 Å and 6 Ti (4 at 3.04 and 2 at 3.33 Å)", "Ti2": "4 Co at 2.59 Å, 4 Zn at 2.71 Å and 6 Ti (1 at 2.90, 4 at 3.04 and 1 at 3.33 Å)", "Co": "8 Ti at 2.59 Å, 4 Co at 3.04 Å and 2 Zn at 3.10 Å", "Zn": "8 Ti (4 at 2.71 and 4 at 2.73 Å), 4 Zn at 3.04 Å and 1 Co at 3.10 Å"}, "lowest_mixture_of_other_formulas": [{"formula": "TiZn", "space_group": "P4/mmm", "share_of_atoms": 0.667, "formation_energy_eV_per_atom": -0.263, "structure_is_by_analogy": true}, {"formula": "TiCo", "space_group": "Pm-3m", "share_of_atoms": 0.333, "formation_energy_eV_per_atom": -0.408, "structure_is_from": "the Materials Project"}], "energy_above_that_mixture_meV_per_atom": 30}, "structure": {"cell": {"a": 3.042, "c": 9.567}, "sites": [["Ti", "1a", 0, 0, 0], ["Ti", "2g", 0, 0, 0.3485], ["Co", "1d", 0.5, 0.5, 0.5], ["Zn", "2h", 0.5, 0.5, 0.1763]], "relaxed_in": "r²SCAN", "before_relaxation": {"source": "a calculated one from the Alexandria database", "space_group": "P4/mmm", "cell": {"a": 3.05, "c": 9.489}, "sites": [["Ti", "1a", 0, 0, 0], ["Ti", "2g", 0, 0, 0.3496], ["Co", "1d", 0.5, 0.5, 0.5], ["Zn", "2h", 0.5, 0.5, 0.1744]]}}, "run_times": {"relaxation_and_ground_state": ["The learned potential PET-OMat, first guess at the structure, which DFT may not use (6 atoms): 10 s on 4 vCPUs (AMD EPYC).", "r²SCAN single point, 2 runs (6 atoms, spin-polarised): 62 s (128 k-points) and 78 s (486 k-points, light settings) on 4 vCPUs (AMD EPYC).", "r²SCAN relaxation, 2 runs (6 atoms, spin-polarised): 11 s (432 k-points, 6 steps) and 16 s (972 k-points, 5 steps) on 16 vCPUs (AMD EPYC).", "r²SCAN single point, 8 runs: from 8 s (6 atoms, 486 k-points, light settings) to 27 s (6 atoms, 972 k-points, spin-polarised) on 4 vCPUs (AMD EPYC), summing to 2.1 min.", "r²SCAN single point, 4 runs (spin-polarised, light settings): from 15 s to 26 s (both of those: 12 atoms, 256 k-points) on 16 vCPUs (AMD EPYC), summing to 74 s.", "r²SCAN single point with band energies (6 atoms, 972 k-points, bands at 234 k-points, spin-polarised): 16 s on 16 vCPUs (AMD EPYC).", "Together these used 50 vCPU-minutes."]}}